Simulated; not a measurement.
{"formula": "La2CoNiC", "space_group": "P4/mmm", "property": "altermagnetism and spin splitting", "method": {"name": "r²SCAN", "program": "dft", "known_error": "Its classing of a given order agreed with a second analysis for all 137 antiferromagnets in our tests, so it is as sure as the calculated order and structure."}, "notes": ["The remaining notes are on the crystal's structure and ground state.", "r²SCAN puts the magnetic metals Cr, Fe and Co too low in energy beside many of their compounds, so one that has been made can seem unstable, most of all where that element is among its competing phases.", "r²SCAN can give a metal moments that are too large, or that the real one lacks, and can choose the wrong order."], "structure": {"cell": {"a": 5.271, "c": 3.6}, "sites": [["La", "2e", 0, 0.5, 0.5], ["Co", "1a", 0, 0, 0], ["Ni", "1c", 0.5, 0.5, 0], ["C", "1b", 0, 0, 0.5]], "relaxed_in": "r²SCAN", "starting_structure": "a calculated one from the Alexandria database"}, "values": {"is_altermagnet": false, "largest_spin_moment_within_a_sphere_μB": 1.04}, "ground_state": {"method": "r²SCAN", "program": "dft", "energy_above_hull_meV_per_atom": 98, "magnetic_order": "antiferromagnetic"}, "notes_on_the_results": {"notes": ["In the calculated order, spins are opposed in all of the Co–Co pairs at 3.60 Å. The real crystal's pattern can be another.", "It isn't an altermagnet, since a translation takes one spin's atoms to the other's, which makes the two spins' bands the same at every k-point. None of the orders that were searched is one."]}}